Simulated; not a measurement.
{"material": "amorphous Si₅Te₄₉Se₄₆", "nominal_atomic_percent": {"Se": 46.0, "Si": 5.0, "Te": 49.0}, "how_its_cells_were_made": "A learned potential (a NEP) cooled 6 melts of about 100 atoms (starting temperature 1200 K) at 0.7 K/ps, under 0.3 GPa, and another, PET-MAD, annealed them. VASP, in r²SCAN+rVV10 without spin, then relaxed each glass's atoms and volume at 0 K. The melts were cooled under a load, which was chosen to bring six trial glasses near their measured densities. So fast a quench leaves more disorder than a real glass has, and the composition may really crystallise or unmix.", "cell": "Number 3 of 6. One cell's values scatter about the glass's.", "atoms_in_the_cell": {"Se": 46, "Si": 5, "Te": 49}, "structure": {"method": "A learned potential's quench, last relaxed in r²SCAN+rVV10 by our DFT code.", "cubic_cell_side_angstrom": 15.025, "positions_angstrom": {"Se": [[2.93, 14.33, 6.89], [1.38, 5.75, 12.26], [3.09, 13.81, 11.26], [12.62, 3.7, 8.57], [13.99, 2.98, 3.49], [11.18, 4.55, 13.88], [5.51, 11.52, 3.12], [14.17, 3.4, 10.46], [8.81, 3.59, 3.65], [9.52, 11.62, 1.89], [11.3, 0.35, 11.52], [6.56, 3.24, 6.42], [14.93, 3.46, 14.98], [5.51, 8.63, 6.97], [0.82, 2.68, 7.26], [7.88, 6.26, 12.78], [3.92, 6.46, 3.32], [2.83, 10.29, 11.85], [5.6, 8.44, 14.91], [11.08, 7.91, 12.49], [6.65, 13.78, 0.66], [9.17, 7.35, 0.78], [10.29, 0.13, 4.94], [10.51, 2.79, 2.21], [6.12, 8.62, 10.88], [0.92, 9.65, 7.63], [7.75, 2.73, 11.86], [6.32, 4.84, 0.78], [9.5, 13.03, 13.78], [3.08, 7.49, 9.75], [3.42, 5.66, 7.02], [4.06, 2.22, 11.35], [9.06, 6.69, 7.25], [15.0, 12.31, 4.91], [1.02, 14.71, 1.66], [1.94, 10.95, 2.49], [12.72, 11.96, 12.55], [9.78, 12.41, 10.06], [10.04, 6.66, 9.5], [4.06, 11.15, 8.98], [14.86, 8.87, 12.78], [8.16, 11.22, 13.15], [14.74, 9.54, 0.04], [3.52, 2.65, 1.34], [4.59, 14.84, 3.56], [11.67, 1.51, 6.3]], "Si": [[4.73, 8.95, 9.05], [10.86, 13.16, 11.91], [7.13, 6.79, 14.9], [4.0, 8.3, 11.7], [9.93, 6.45, 13.81]], "Te": [[7.71, 0.18, 6.17], [1.25, 3.28, 12.81], [8.8, 0.48, 8.69], [6.81, 1.79, 3.32], [11.62, 10.52, 0.95], [13.32, 12.64, 1.55], [0.64, 8.44, 5.44], [12.41, 10.05, 9.66], [7.17, 0.1, 11.59], [2.96, 4.61, 4.78], [13.09, 0.85, 13.29], [10.98, 12.66, 6.08], [6.04, 5.88, 7.05], [6.38, 5.58, 3.22], [4.66, 2.45, 8.82], [9.57, 2.75, 14.85], [0.25, 7.53, 1.52], [3.64, 6.89, 13.75], [14.6, 5.01, 4.98], [1.46, 0.5, 8.53], [13.72, 10.06, 4.33], [12.81, 6.35, 1.55], [8.58, 9.21, 7.44], [1.18, 4.36, 9.18], [1.86, 4.57, 1.24], [14.36, 12.74, 10.76], [2.55, 12.87, 0.97], [0.84, 14.43, 12.42], [9.05, 10.53, 4.18], [11.65, 7.61, 3.72], [13.8, 0.93, 5.03], [5.7, 11.69, 7.05], [11.37, 9.72, 7.11], [2.61, 1.2, 3.26], [13.55, 13.16, 6.86], [4.44, 12.16, 12.7], [14.55, 8.34, 9.34], [12.04, 14.89, 0.65], [10.52, 4.22, 9.86], [8.44, 0.25, 1.63], [5.33, 14.42, 7.94], [5.51, 0.1, 13.85], [6.76, 9.29, 3.32], [5.54, 4.08, 12.24], [7.15, 12.11, 10.98], [13.49, 6.77, 12.47], [7.36, 3.12, 8.9], [12.12, 5.84, 5.84], [3.46, 11.34, 4.59]]}}, "density": {"method": "The volume that VASP's r²SCAN+rVV10 gave after the learned potential's quench.", "known_error": "It was about 4% under the measured density in 32 chalcogenide glasses and films.", "g_per_cm3": 4.91}, "thermal_conductivity": {"method": "Calculated by the harmonic theory of Allen and Feldman, in r²SCAN+rVV10 without spin, by our plane-wave PAW DFT code. That relaxed the cell's atoms again at its volume, to 0.003 eV/Å, and found its force constants by perturbation theory, at 300 eV and Γ. They were interpolated to 4×4×4 wavevectors, with the long-ranged forces of the Born charges. A mode's diffusivity sums its couplings to the others by the heat flux, and we gave that sum's delta function a Gaussian's standard deviation of 0.3 meV, which is four spacings of the lower half of the modes. The modes have Bose–Einstein statistics, and the structure is frozen at every temperature. Anharmonicity, the long free paths of sound waves, any electrons' heat and a film's interfaces are left out.", "known_error": "It usually reads low, and it failed its check on changes. For about 35 chalcogenide glasses and films at room temperature, it gave a median of about 0.75 of the measured value, and 0.6 to 1.15 for eight in ten. Most bulk selenides read about 0.7, as did Ge₂Sb₂Te₅, the best-measured film, while one laboratory's films and two Te-rich glasses mostly read high. It followed the changes among bulk Ge–Ga–Se glasses, but among like tellurides it did worse than assuming none. Other temperatures are unchecked, and many such glasses soften or crystallise below 600 K.", "at_300_k_w_per_m_k": 0.13, "along_x_y_and_z_at_300_k_w_per_m_k": [0.139, 0.137, 0.112], "by_temperature_w_per_m_k": {"100 K": 0.122, "150 K": 0.126, "200 K": 0.128, "250 K": 0.129, "300 K": 0.13, "400 K": 0.13, "500 K": 0.13, "600 K": 0.13}}, "dielectric_response": {"method": "Perturbation theory in r²SCAN+rVV10 by our DFT code, on one shifted k-point, with the ions' part from the harmonic modes at Γ. One soft mode can dominate that part in a cell.", "known_error": "These weren't checked against measurements, and defect levels in a quenched cell's gap can inflate them. In 99 chalcogenide cells the electronic constant was a median 6% above that of a method in VASP, and the static one 9%. In this cell, the program warned that the k-points may be too few for this response.", "electronic_dielectric_constant": 11.7, "static_dielectric_constant": 22.1, "mean_born_charges_e": {"Se": -1.15, "Si": 2.43, "Te": 0.83}}, "run_times": ["r²SCAN+rVV10 relaxation, perturbation theory with a field and Allen–Feldman sums in our DFT code (100 atoms): 3,854 s on 16 vCPUs (AMD EPYC)."]}